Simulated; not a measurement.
{"formula": "LaMg9Pd3", "space_group": "C2/m", "property": "Bader charges", "method": {"name": "r²SCAN, with Bader's analysis of the density", "program": "our DFT code", "known_error": "In our tests on over 100 crystals, our DFT code's and VASP's mean charges of an element differed by 0.01 e in the median, and by about 0.3 e at most, in perchlorates, where our DFT code's match a calculation with all the electrons."}, "notes": ["Sites are numbered by element in the order of the structure's list, and are given only where an element's atoms differ by 0.05 e or more.", "A Bader charge is not an oxidation state: in a salt it's usually smaller, and in an alloy it also counts how the atoms share the space.", "Our own script averages the atoms' charges, and gives any maximum of the density on a bond between two like atoms of a non-metal or metalloid to those atoms.", "Electrons between the atoms, as in an electride, count as an atom's unless the density has a maximum there."], "values": {"mean_charges_e": {"La": 1.11, "Mg": 1.1, "Pd": -3.67}, "charges_of_unlike_sites_e": {"Mg1": 0.94, "Mg2": 1.18, "Mg3": 1.06, "Pd1": -4.91, "Pd2": -3.06}, "mean_basin_volumes_Å3": {"La": 27.3, "Mg": 10.9, "Pd": 47.0}}, "structure": {"cell": {"a": 5.591, "b": 14.08, "c": 7.256, "beta": 111.15}, "sites": [["La", "2a", 0, 0, 0], ["Mg", "2c", 0, 0, 0.5], ["Mg", "8j", 0.0932, 0.3866, 0.214], ["Mg", "8j", 0.1627, 0.1785, 0.3287], ["Pd", "2d", 0, 0.5, 0.5], ["Pd", "4e", 0.25, 0.25, 0]], "relaxed_in": "r²SCAN", "starting_structure": "a calculated one from the Alexandria database"}, "ground_state": {"method": "r²SCAN", "program": "our DFT code", "energy_above_hull_meV_per_atom": 44, "magnetic_order": "none"}, "run_times": {"this_property": ["Our DFT code, r²SCAN single point with Bader charges (13 atoms, 375 k-points): 23 s on 16 vCPUs (AMD EPYC)."]}}